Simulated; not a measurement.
{"what": "the Si 2p and C 1s XPS lines at a defect", "defect": "a dangling bond on Si, backed by three C", "place": "0.3 Å into the 4H-SiC from interface 1, 4H-SiC(1-100) under SiO₂", "stack": "SiO₂ on 4H-SiC(1-100)", "series": ["XPS lines: the dangling bonds of one stack, in a stack of SiO₂ on 4H-SiC(1-100)"], "model": "The clean cell has 265 atoms and is 12.3 × 10.1 Å in the plane. It repeats 13 Å of 4H-SiC and 12 Å of amorphous SiO₂, with no vacuum. In the plane the 4H-SiC has r²SCAN's lattice constant (a = 3.078 Å). The film is one small, fully bonded network of about 2.2 g/cm³, which stands in for the glass. Interface 1 has seven Si–O, four C–Si and three C–O bonds to the film. Interface 2 has seven Si–O, five C–Si and two C–O bonds to the film. The cell is one of 48 networks that were annealed by switching bonds under a model of springs, with four H atoms on chosen sorts of site. The learned potential PET-MAD relaxed the lowest, and r²SCAN chose among eight for a low energy, a clean gap, a small field in the channel and a usual density. The cell was aged until 47 anneals and pushes with PET-MAD proposed nothing that r²SCAN put 0.01 eV lower. r²SCAN then relaxed its atoms and its period. A real interface has many local structures, and this is only one.", "method": "XPS binding energies by ΔSCF in VASP 6.6.1, with plane waves to 420 eV and PAW potentials, in the screened hybrid HSE06, the meta-GGA r²SCAN and the GGA PBEsol, each self-consistent. A binding energy is the total energy with one core electron taken from one atom, less the ground state's, with the atoms held. The valence electrons relax about the hole. The hole is spherical and has no spin, and the other core electrons are frozen, so there are no multiplets, spin–orbit splittings, satellites or widths. The structures were relaxed beforehand in our DFT code's HSE06. The runs have the one k-point (¼, ¼, ¼). The electron leaves the cell, and the hole's periodic images are removed by this study's own solution of Komsa and Pasquarello's model, with the layers' calculated optical permittivities. That leaves a lone hole at its nearest interface, with the thick layer on each side going on for ever, and with any layer of under 8.5 Å between them as it is. No layer has free carriers. The defect has the lowest form that a search found near its site, from starts that were built by rule or proposed by learned potentials. It's named as it was built, and its bonds show what it became. Only a few of the added and near atoms have a hole. Most near ones were picked for a bond to an added atom or for the largest change of their potential in our DFT code, so they aren't typical. Each charge has the spin that a search for lower electronic states found in our DFT code, and keeps it with the hole. Of the charges that stayed at the defect, those given are up to three that HSE06 has lowest as the Fermi level crosses the gap of 4H-SiC, with the one at its top, and the neutral one of a bare O vacancy. None under −4 was tried, and those over +4 only for some impurities and added protons. The defect's own images are removed by that model too, with static permittivities, and its cell is lined up with the clean stack at the far atoms. The PAW files are C, H, O and Si_GW. VASP's warning from BRMIX comes once, as a charged cell's run starts from neutral atoms' densities, and is harmless there. Where mixing didn't settle, a run went on by direct minimisation, and any error from FEXCP is that first try's.", "known_errors": "Against measurements, this study's HSE06 values (r²SCAN's at metals) were off on average by 0.32 eV (28.4%) in 55 shifts of atoms at interfaces or defects (with the right sign in 50 of the 51 of 0.3 eV or more), 0.33 eV (12.1%) in 16 shifts between layers (with the right sign in 16 of the 16 of 0.3 eV or more) and 0.42 eV (42% of a typical shift of 1 eV) in 38 lines counted from another element's or from a metal's Fermi level. Our marks are 25% with nine right signs in ten for each of the first two groups, and 0.5 eV for the third. By those, the first misses. Without GeO₂'s values, whose miss led us to change Ge's PAW file, the first group was 0.29 eV (26.6%) off, and the first misses. 49 more measured values have no calculated one. A measured peak's assignment to a bonding is itself often inferred, and some were measured on another shell, as Ga's and Ge's 3d. Of the shifts in the first two groups, Si's 36 were 0.20 eV (10.8%) off. As a test of the frozen core, HSE06's shifts between gas molecules were set against all-electron ΔSCF in PySCF: Si 2p was, on average over 5 shifts, 0.26 eV (12%) too large; C 1s was, on average over 6 shifts, 0.09 eV (2%) off, mostly too large. In r²SCAN, a cell of twice the area moved six shifts in three clean stacks by up to 0.04 eV (4% of a shift of 1 eV), and a 4 × 4 mesh of k-points by up to 0.01. A shift between two layers includes this model's interface dipole. Its error can only be judged from the band offsets, which have the functional's own error too. Over this study's defects the size checks average 0.02, 0.03 and 0.07 eV at charges 0, ±1 and ±2 (about 9, 3 and 6% of the initial-state changes), though far-reaching forms have none. At ±3 and ±4, where few have one, the correction for the defect's images averages 0.4 eV (25%). No higher charge has one, so those are the least sure. ", "notes": ["An unpaired electron splits the lines of the atoms that it lies on, and the values are of the mean.", "No value is given where it wasn't run, as r²SCAN's hole had drawn electrons into an empty level. That is so in HSE06 for Si154 in charge +1 and Si154 in charge 0.", "No value is given where the hole pulls an empty level under the filled ones, and draws electrons into it, which sudden photoemission need not do. That is so in r²SCAN and PBEsol for Si154 in charge +1 and Si154 in charge 0."], "conventions": "A shift is positive where the binding energy is higher, and counts from a layer's mean line in the clean stack: Si 2p and C 1s from that of the 4H-SiC. A mean line is that of the layer's regular inner atoms, with their mean initial state and the mean screening of up to three of them. A shift's initial-state part is that of the core's Kohn–Sham level in the ground state, and its final-state part is the rest, which comes from how the hole is screened. Each binding energy is calculated as a difference from the same line in a gas, and put on an absolute scale by the measured Si 2p at 107.3 eV in SiH₄ (as given in Ozaki, arXiv:1607.05544, 2016) and C 1s at 290.91 eV in CH₄ (as given in Huang, J. Chem. Theory Comput., 20, 7990, 2024). A shift uses no measured value. The valence edge of 4H-SiC is its bulk's, at the layer's middle in the clean stack, in each functional's own bands, and a crystal's includes spin–orbit coupling. Its distance from this cell's last filled level is our DFT code's, with r²SCAN's for PBEsol. A measurement from the Fermi level is higher by that level's height over the edge. An IAO charge is an atom's charge in our DFT code's intrinsic atomic orbitals, in HSE06, without the hole. Atoms keep their numbers in the clean stack. A depth counts from the plane that divides two layers, which an interface's own atoms can lie on either side of. Both interfaces are 4H-SiC(1-100) under SiO₂. Added atoms follow the last. A change is an atom's binding energy with the defect, less its own in the clean stack. Places in Å count from the defect's centre, with z across the layers. A size check is what a cell of twice the area, relaxed again, would add to a line's initial-state part, going by the potential at that atom in our DFT code's HSE06. The values don't include it.", "mean_lines_of_the_clean_stack": [{"line": "Si 2p", "layer": "4H-SiC", "inner_atoms": 40, "of_which_a_hole_counts_in_the_mean": 1, "shift_eV": "the zero", "Si 2p binding energy from the valence edge of 4H-SiC, eV": {"HSE06": 99.23, "r²SCAN": 99.6, "PBEsol": 99.8}, "standard_deviation_of_their_initial_state_shifts_in_PBEsol_eV": 0.05, "slope_of_the_layer's_initial_state_shifts_along_z_in_PBEsol_eV_per_nm": 0.02, "part of the line that is screening by the other layers, in the continuum model, eV": 0.04}, {"line": "C 1s", "layer": "4H-SiC", "inner_atoms": 40, "of_which_a_hole_counts_in_the_mean": 1, "shift_eV": "the zero", "C 1s binding energy from the valence edge of 4H-SiC, eV": {"HSE06": 281.51, "r²SCAN": 281.82, "PBEsol": 282.28}, "standard_deviation_of_their_initial_state_shifts_in_PBEsol_eV": 0.06, "slope_of_the_layer's_initial_state_shifts_along_z_in_PBEsol_eV_per_nm": 0.02, "part of the line that is screening by the other layers, in the continuum model, eV": 0.04}, {"line": "Si 2p", "layer": "amorphous SiO₂", "inner_atoms": 17, "of_which_a_hole_counts_in_the_mean": 3, "shift_eV": {"HSE06": 2.61, "r²SCAN": 2.68, "PBEsol": 2.49}, "Si 2p binding energy from the valence edge of 4H-SiC, eV": {"HSE06": 101.84, "r²SCAN": 102.28, "PBEsol": 102.3}, "standard_deviation_of_their_initial_state_shifts_in_PBEsol_eV": 0.27, "slope_of_the_layer's_initial_state_shifts_along_z_in_PBEsol_eV_per_nm": 0.3, "part of the line that is screening by the other layers, in the continuum model, eV": -0.21}], "the_same_atoms_in_the_clean_stack": [{"atom": "Si154", "place": "0.3 Å into the 4H-SiC from interface 1", "bonds_angstrom": {"H162": 1.476, "C147": 1.881, "C148": 1.882, "C156": 1.892}, "iao_charge": 0.92, "Si 2p shift, eV": {"HSE06": -0.07, "r²SCAN": -0.05, "PBEsol": -0.06}, "parts_of_PBEsol's_shift_eV": {"initial_state": -0.33, "final_state": 0.27}}, {"atom": "C156", "place": "0.3 Å into the 4H-SiC from interface 1", "bonds_angstrom": {"Si180": 1.841, "Si141": 1.874, "Si142": 1.877, "Si154": 1.892}, "iao_charge": -1.12, "C 1s shift, eV": {"HSE06": 0.14, "r²SCAN": 0.16, "PBEsol": 0.16}, "parts_of_PBEsol's_shift_eV": {"initial_state": -0.1, "final_state": 0.26}}], "with_the_defect": [{"charge": "+1", "net_spin_moment_mu_B": 0, "Fermi levels at which our DFT code's HSE06 has it lowest of the charges that stayed at the defect, in eV over the valence edge of 4H-SiC where that layer comes nearest, in a gap of 3.13 eV": [0.0, 1.57], "place": "0.6 Å into the 4H-SiC from interface 1", "atoms_with_a_hole": [{"atom": "Si154", "which": "0.0 Å from the defect's centre", "place": "0.6 Å into the 4H-SiC from interface 1", "bonds_angstrom": {"C147": 1.799, "C148": 1.799, "C156": 1.805}, "bond_angles_degrees": [117, 118, 118], "iao_charge": 1.21, "size_check_eV": -0.02}, {"atom": "C156", "which": "1.8 Å from the defect's centre", "place": "0.3 Å into the 4H-SiC from interface 1", "bonds_angstrom": {"Si154": 1.805, "Si180": 1.866, "Si142": 1.911, "Si141": 1.912}, "iao_charge": -1.11, "C 1s shift, eV": {"HSE06": 1.2, "r²SCAN": 1.19, "PBEsol": 1.11}, "parts_of_PBEsol's_shift_eV": {"initial_state": 0.97, "final_state": 0.14}, "change_eV": {"HSE06": 1.06, "r²SCAN": 1.02, "PBEsol": 0.95}, "parts_of_PBEsol's_change_eV": {"initial_state": 1.07, "final_state": -0.12}, "size_check_eV": 0.0}], "near_atoms_angstrom": {"Si154": [0.0, 0.0, 0.0], "C147": [-1.51, -0.83, -0.51], "C148": [1.56, -0.71, -0.55], "C156": [-0.06, 1.79, 0.26], "Si122": [-1.53, -0.14, -2.35], "Si125": [1.56, -0.1, -2.36], "Si142": [1.52, 2.4, -0.62], "Si141": [-1.57, 2.41, -0.72], "Si153": [-3.03, -0.15, 0.39], "Si146": [1.59, -2.6, -0.48], "Si157": [3.08, -0.03, 0.37], "Si145": [-1.47, -2.71, -0.55], "Si180": [-0.84, 2.46, 1.82], "C112": [0.02, -0.76, -3.19], "C127": [1.53, 1.77, -2.36], "C124": [-1.53, 1.75, -2.41], "O257": [-2.8, -0.66, 1.91]}, "PBEsol's initial-state changes of the near atoms' lines, with no hole, eV": {"Si154 2p": 1.77, "C147 1s": 1.06, "C148 1s": 1.05, "C156 1s": 1.07, "Si122 2p": 0.74, "Si125 2p": 0.74, "Si142 2p": 0.61, "Si141 2p": 0.69, "Si153 2p": 0.61, "Si146 2p": 0.56, "Si157 2p": 0.61, "Si145 2p": 0.56, "Si180 2p": 0.71, "C112 1s": 0.56, "C127 1s": 0.53, "C124 1s": 0.55, "O257 1s": 0.52}}, {"charge": "0", "net_spin_moment_mu_B": 1, "hirshfeld_spins_in_dft's_HSE06": {"Si154": 0.58}, "Fermi levels at which our DFT code's HSE06 has it lowest of the charges that stayed at the defect, in eV over the valence edge of 4H-SiC where that layer comes nearest, in a gap of 3.13 eV": [1.58, 2.95], "place": "0.3 Å into the 4H-SiC from interface 1", "atoms_with_a_hole": [{"atom": "Si154", "which": "0.0 Å from the defect's centre", "place": "0.3 Å into the 4H-SiC from interface 1", "bonds_angstrom": {"C147": 1.883, "C148": 1.884, "C156": 1.89}, "bond_angles_degrees": [110, 110, 110], "iao_charge": 0.78, "size_check_eV": 0.0}, {"atom": "C156", "which": "1.9 Å from the defect's centre", "place": "0.3 Å into the 4H-SiC from interface 1", "bonds_angstrom": {"Si180": 1.842, "Si141": 1.874, "Si142": 1.874, "Si154": 1.89}, "iao_charge": -1.11, "C 1s shift, eV": {"HSE06": 0.16, "r²SCAN": 0.17, "PBEsol": 0.18}, "parts_of_PBEsol's_shift_eV": {"initial_state": 0.01, "final_state": 0.17}, "change_eV": {"HSE06": 0.01, "r²SCAN": 0.01, "PBEsol": 0.02}, "parts_of_PBEsol's_change_eV": {"initial_state": 0.11, "final_state": -0.09}, "size_check_eV": 0.0}], "near_atoms_angstrom": {"Si154": [0.0, 0.0, 0.0], "C147": [-1.52, -0.73, -0.84], "C148": [1.56, -0.61, -0.87], "C156": [-0.07, 1.89, -0.04], "Si142": [1.48, 2.47, -0.92], "Si153": [-3.02, -0.07, 0.07], "Si122": [-1.53, -0.06, -2.62], "Si125": [1.54, -0.02, -2.63], "Si146": [1.58, -2.49, -0.79], "Si157": [3.06, 0.04, 0.05], "Si180": [-0.83, 2.56, 1.49], "Si141": [-1.56, 2.49, -1.02], "Si145": [-1.48, -2.6, -0.85], "O257": [-2.85, -0.57, 1.6], "O254": [1.79, -2.78, 0.84], "O211": [-0.39, 1.87, 2.86], "O246": [3.02, -0.56, 1.56]}, "PBEsol's initial-state changes of the near atoms' lines, with no hole, eV": {"Si154 2p": 0.19, "C147 1s": 0.1, "C148 1s": 0.11, "C156 1s": 0.11, "Si142 2p": 0.0, "Si153 2p": 0.01, "Si122 2p": 0.01, "Si125 2p": 0.02, "Si146 2p": 0.01, "Si157 2p": 0.01, "Si180 2p": 0.02, "Si141 2p": 0.01, "Si145 2p": 0.01, "O257 1s": 0.01, "O254 1s": 0.01, "O211 1s": 0.02, "O246 1s": 0.01}}, {"charge": "−1", "net_spin_moment_mu_B": 0, "Fermi levels at which our DFT code's HSE06 has it lowest of the charges that stayed at the defect, in eV over the valence edge of 4H-SiC where that layer comes nearest, in a gap of 3.13 eV": [2.95, 3.13], "place": "at interface 1", "atoms_with_a_hole": [{"atom": "Si154", "which": "0.0 Å from the defect's centre", "place": "at interface 1", "bonds_angstrom": {"C147": 1.99, "C148": 1.994, "C156": 2.003}, "bond_angles_degrees": [101, 102, 102], "iao_charge": 0.3, "Si 2p shift, eV": {"HSE06": -2.2, "r²SCAN": -2.19, "PBEsol": -1.94}, "parts_of_PBEsol's_shift_eV": {"initial_state": -1.84, "final_state": -0.1}, "change_eV": {"HSE06": -2.13, "r²SCAN": -2.14, "PBEsol": -1.88}, "parts_of_PBEsol's_change_eV": {"initial_state": -1.52, "final_state": -0.36}, "size_check_eV": 0.02}, {"atom": "C156", "which": "2.0 Å from the defect's centre", "place": "0.3 Å into the 4H-SiC from interface 1", "bonds_angstrom": {"Si180": 1.823, "Si142": 1.84, "Si141": 1.844, "Si154": 2.003}, "iao_charge": -1.1, "C 1s shift, eV": {"HSE06": -0.89, "r²SCAN": -0.85, "PBEsol": -0.77}, "parts_of_PBEsol's_shift_eV": {"initial_state": -0.89, "final_state": 0.12}, "change_eV": {"HSE06": -1.04, "r²SCAN": -1.01, "PBEsol": -0.92}, "parts_of_PBEsol's_change_eV": {"initial_state": -0.78, "final_state": -0.14}, "size_check_eV": 0.0}], "near_atoms_angstrom": {"Si154": [0.0, 0.0, 0.0], "C147": [-1.52, -0.64, -1.11], "C148": [1.55, -0.53, -1.13], "C156": [-0.08, 1.98, -0.32], "Si153": [-3.01, 0.01, -0.22], "Si180": [-0.82, 2.64, 1.21], "Si146": [1.58, -2.38, -1.05], "Si157": [3.04, 0.12, -0.23], "Si145": [-1.48, -2.49, -1.11], "Si142": [1.45, 2.53, -1.18], "Si122": [-1.52, 0.01, -2.85], "Si141": [-1.54, 2.56, -1.28], "O257": [-2.93, -0.49, 1.32], "Si125": [1.53, 0.05, -2.87], "O211": [-0.4, 1.99, 2.61], "O254": [1.82, -2.72, 0.57], "O246": [3.06, -0.48, 1.29]}, "PBEsol's initial-state changes of the near atoms' lines, with no hole, eV": {"Si154 2p": -1.52, "C147 1s": -0.78, "C148 1s": -0.75, "C156 1s": -0.78, "Si153 2p": -0.6, "Si180 2p": -0.61, "Si146 2p": -0.53, "Si157 2p": -0.59, "Si145 2p": -0.54, "Si142 2p": -0.59, "Si122 2p": -0.61, "Si141 2p": -0.62, "O257 1s": -0.53, "Si125 2p": -0.6, "O211 1s": -0.55, "O254 1s": -0.49, "O246 1s": -0.53}}], "agreement_of_the_functionals_on_the_changes": {"margin": 0.1, "all methods": {"on_each_atom's_sign": {"agree": 3, "disagree": 0, "too_close_to_tell": 1}, "on_each_pair's_order": {"agree": 6, "disagree": 0}}, "r²SCAN against HSE06": {"on_each_atom's_sign": {"agree": 3, "disagree": 0, "too_close_to_tell": 1}, "on_each_pair's_order": {"agree": 6, "disagree": 0}, "mean_difference": -0.005, "mean_absolute_difference_as_percent_of_the_mean_size": 1.9, "mean_absolute_difference_in_changes_between_atoms_as_percent_of_their_mean_size": 2.1}, "PBEsol against HSE06": {"on_each_atom's_sign": {"agree": 3, "disagree": 0, "too_close_to_tell": 1}, "on_each_pair's_order": {"agree": 6, "disagree": 0}, "mean_difference": 0.0675, "mean_absolute_difference_as_percent_of_the_mean_size": 11.6, "mean_absolute_difference_in_changes_between_atoms_as_percent_of_their_mean_size": 11.2}}, "median minutes for one hole on 32 CPUs, with each functional starting from the last one's orbitals": {"PBEsol": 3.0, "r²SCAN": 3.5, "HSE06": 17.1}, "run_times": ["single points of the ground state in VASP, in PBEsol, then r²SCAN, then HSE06, 4 runs (264 to 265 atoms): 1,937 to 4,169 s each on 32 vCPUs (AMD EPYC, Intel Xeon).", "single points with a core hole in VASP, in PBEsol, then r²SCAN, then HSE06, 11 runs (264 to 265 atoms): 1,126 to 2,631 s each on 32 vCPUs (AMD EPYC, Intel Xeon).", "single points with a core hole in VASP, in PBEsol, then r²SCAN, 2 runs (264 atoms): 926 to 1,618 s each on 32 vCPUs (AMD EPYC)."]}